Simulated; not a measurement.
{"formula": "Sr4Se3S", "space_group": "R-3m", "property": "point defect", "of": {"defect": "interstitial Se"}, "method": {"name": "HSE06 supercell at one k-point, with the atoms held where r²SCAN+rVV10 left them after a search in PBEsol, and corrected for its size", "program": "VASP 6.6.1, with our DFT code for the band gap and the permittivities, and pydefect 0.10.1 for the correction"}, "notes": ["Charges from +2 to −2 were calculated, in a supercell of 56 atoms whose images lie 11.6 Å apart. There, at one mean-value k-point, away from Γ, VASP relaxed 22 defect structures with PBEsol, and then, with r²SCAN+rVV10, the best at each charge that the defect held. A relaxation stops, often at its first step in the second functional, once it is predicted to gain under 4 meV more in the first or 8 meV in the second, and that gain is counted. One that runs out of steps may have up to 50 meV left. The size correction (after Kumagai and Oba) uses a static permittivity of 10.2.", "VASP then ran HSE06 on six of the defect's structures and on the perfect cell, with the atoms held. Those are the states that were stable in r²SCAN or might become so, and the hybrid hasn't tested any other charge. The valence-band top is the perfect cell's highest level, moved by r²SCAN's step from its k-point to the true top, and the gap of 3.1 eV is HSE06's by our DFT code.", "Only its likeliest places were calculated, so a lower one may have been missed. Only the nearest neighbours are listed, so longer bonds may be left out.", "The remaining notes are on the crystal's structure and ground state.", "The gap in r²SCAN+rVV10 is typically 20 to 30% too narrow, by our tests."], "caution": "Some of these results are doubtful; see the notes after them.", "values": {"host_band_gap_eV": 3.09, "stable_charges": [2, 0, -2], "transition_levels": [{"charges": "+2/0", "above_valence_band_eV": 0.25, "below_conduction_band_eV": 2.84}, {"charges": "0/-2", "above_valence_band_eV": 2.99, "below_conduction_band_eV": 0.1}]}, "structure": {"cell": {"a": 4.373, "c": 42.869}, "sites": [["Sr", "6c", 0, 0, 0.127], ["Sr", "6c", 0, 0, 0.3757], ["Se", "3a", 0, 0, 0], ["Se", "6c", 0, 0, 0.2486], ["S", "3b", 0, 0, 0.5]], "relaxed_in": "r²SCAN+rVV10", "starting_structure": "a calculated one from the Materials Project"}, "ground_state": {"method": "r²SCAN+rVV10", "program": "our DFT code", "energy_above_hull_meV_per_atom": 4, "magnetic_order": "none"}, "notes_on_the_results": {"notes": ["As the Fermi level rises through the gap, the defect's charge goes from +2 to 0, then −2. (+2/0) lies 0.25 eV above the valence-band top and 2.84 eV below the conduction-band bottom. It takes more than one electron at once (negative U), and there the charge +1 lies 0.15 eV higher. (0/−2) lies 2.99 eV above the valence-band top and 0.10 eV below the conduction-band bottom. It takes more than one electron at once (negative U), and there the charge −1 lies 0.37 eV higher.", "Counting from the valence-band top, the study from r²SCAN+rVV10's energies, in the same gap, has (+2/0) at 0.27 eV; (0/−2) at 2.94 eV.", "At a charge of −2, it has 4 Sr at 2.75 to 2.78 Å, 1 Se at 3.15 Å and 3 S at 3.17 Å. At a charge of 0, it has 1 S at 2.23 Å, and one S atom has moved 1.1 Å away from it. At a charge of +2, it has 3 Se at 2.55 to 2.59 Å and 1 Sr at 2.80 Å, and one Sr atom has moved 0.8 Å away from it.", "That near the valence-band top, and at so high a charge, (+2/0) may not lie in the gap at all, given the error of the correction for the cell's size. That near the conduction-band bottom, and at so high a charge, (0/−2) may not lie in the gap at all, given the error of the correction for the cell's size.", "HSE06 often makes so wide a gap too narrow, by a few tenths of an eV or, in the widest, by over 2 eV, so levels may lie further from one edge or both than is given, and one just inside the true gap may be missed."], "on_the_method": {"known_error": "This sort of defect wasn't checked systematically, but donors' levels deeper than 0.1 eV were 0.3 eV from measured ones on average, and anion vacancies' 0.5 eV."}}, "run_times": {"this_property": ["Our DFT code, r²SCAN single point, 2 runs (8 atoms): 5 s (49 k-points) and 12 s (196 k-points) on 4 vCPUs (AMD EPYC).", "Our DFT code, r²SCAN single point with band energies, 2 runs (8 atoms, 49 k-points): 9 s (bands at 9 k-points) and 11 s (bands at 41 k-points) on 4 vCPUs (AMD EPYC).", "Our DFT code, HSE06 single point with band energies (8 atoms, 49 k-points, bands at 1 k-point): 26 s on 16 vCPUs (AMD EPYC).", "Our DFT code, r²SCAN single point with band energies (8 atoms, 100 k-points, bands at 4 k-points): 16 s on 4 vCPUs (Intel Xeon).", "Our DFT code, r²SCAN DFPT Γ-point phonons, permittivity and Born charges with their ground state (8 atoms, 49 k-points, further k-points of its own for the field's response): 14 s on 16 vCPUs (AMD EPYC).", "pydefect, finite-size charge corrections, 32 runs: 1 to 4 s each on 4 vCPUs, summing to 83 s.", "Its runs, timed or not, include those on the perfect crystal, and the semilocal search for the defect's structures."]}}